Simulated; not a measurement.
{"formula": "GaSF", "space_group": "Pnnm", "property": "relaxed structure and formation energy", "method": {"name": "r²SCAN+rVV10", "program": "dft", "known_error": "On layered crystals in our tests, it missed measured formation enthalpies by 0.08 eV per atom and volumes by 1.9% on average; but in 131 F-rich crystals, r²SCAN+rVV10, mostly without a U, made every volume smaller than the measured one, by 6% on average. Its competing phases and elements may have used any of our builds. Put on one zero, their energies agreed within 0.13 meV per atom in nine of ten, but about one magnetic run in fifty ended in another state."}, "notes": ["A learned potential took the relaxation's first steps, and DFT finished it. No distortion of lower symmetry was looked for, except any that an order of spins or orbitals brings, so the crystal may be unstable against one.", "The hull is built from a list of measured and predicted phases of these elements, in the same method. Most of those were relaxed by a learned potential and then loosely by DFT, which in a few left the potential's cell as it was.", "Our list of phases has no other structure of this formula, so none was compared.", "The gap in r²SCAN+rVV10 is typically 20 to 30% too narrow, by our tests."], "values": {"formation_energy_eV_per_atom": -1.656, "energy_above_hull_meV_per_atom": 106, "cohesive_energy_eV_per_atom": 3.99, "band_gap_eV": 3.6, "gap_is_direct": true, "least_direct_gap_eV": 3.6, "density_g_per_cm3": 3.88, "volume_Å3_per_atom": 17.21, "magnetic_order": "none", "dimensions_of_bonding": 2, "is_polar": false, "nearest_neighbours_Å": {"Ga–F": 1.77, "Ga–S": 2.28}, "neighbours": {"Ga": "1 F at 1.77 Å and 3 S (2 at 2.28 and 1 at 2.33 Å) [GaFS₃ tetrahedron, angles 102 to 113°]", "S": "3 Ga (2 at 2.28 and 1 at 2.33 Å)", "F": "1 Ga at 1.77 Å"}, "shortest_distances_of_other_pairs_Å": {"Ga–Ga": 3.6}, "lowest_mixture_of_other_formulas": [{"formula": "Ga2S3", "space_group": "Cc", "share_of_atoms": 0.556, "formation_energy_eV_per_atom": -0.816, "structure_is_from": "the Materials Project"}, {"formula": "GaF3", "space_group": "R-3c", "share_of_atoms": 0.444, "formation_energy_eV_per_atom": -2.944, "structure_is_from": "the Materials Project"}], "energy_above_that_mixture_meV_per_atom": 106}, "structure": {"cell": {"a": 5.006, "b": 11.326, "c": 3.642}, "sites": [["Ga", "4g", 0.049, 0.1691, 0], ["S", "4g", 0.179, 0.6518, 0], ["F", "4g", 0.2158, 0.935, 0]], "relaxed_in": "r²SCAN+rVV10", "before_relaxation": {"source": "a calculated one from the Open Quantum Materials Database", "space_group": "Pnnm", "cell": {"a": 5.009, "b": 11.613, "c": 3.62}, "sites": [["Ga", "4g", 0.0152, 0.1739, 0], ["S", "4g", 0.2085, 0.6512, 0], ["F", "4g", 0.2389, 0.9347, 0]]}}, "notes_on_the_results": {"notes": ["Through its 3 S and 1 F, Ga shares corners with 6 Ga (Ga–S–Ga 103 to 106°).", "The strongest bonds, judged by their lengths, form layers, and the shortest contact between those is F–F at 2.61 Å.", "The formation energy is relative to α-Ga, orthorhombic S₈ and F₂ molecules.", "No moments survive from a start with parallel spins.", "The band gap is direct, at Γ."]}, "run_times": {"relaxation_and_ground_state": ["The learned potential PET-MAD, first guess at the structure, which DFT may not use (12 atoms): 15 s on 4 vCPUs (AMD EPYC).", "r²SCAN+rVV10 single point (12 atoms, 48 k-points, spin-polarised): 22 s on 4 vCPUs (Intel Xeon).", "r²SCAN+rVV10 relaxation (12 atoms, 48 k-points, 9 steps): 22 s on 4 vCPUs (Intel Xeon).", "r²SCAN+rVV10 relaxation (12 atoms, 210 k-points, 2 steps): 9 s on 16 vCPUs (Intel Xeon).", "r²SCAN+rVV10 single point with band energies (12 atoms, 48 k-points, bands at 86 k-points): 7 s on 16 vCPUs (Intel Xeon).", "r²SCAN+rVV10 single point with band energies (12 atoms, 48 k-points, bands at 5 k-points): 9 s on 4 vCPUs (Intel Xeon).", "Together these used 8.8 vCPU-minutes."]}}